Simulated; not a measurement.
{"formula": "VMoF6", "space_group": "Fm-3m", "property": "band gap and magnetic moments under pressure", "method": {"name": "r²SCAN+U (U = 1 eV on V and 2.7 eV on Mo), from cells of slightly less and more volume with the shape and atoms relaxed, at 0 K", "program": "dft", "known_error": "In our tests of r²SCAN on nine mostly stiff crystals without moments, the gap's dE/d ln V was on average 1.0 eV from the measured one and its dE/dP 7 meV per GPa, though a soft crystal's error per GPa can be many times that, and those tests say nothing of a magnet's slopes."}, "notes": ["The remaining notes are on the crystal's structure and ground state.", "The gap in r²SCAN+U may be too narrow, but a U on Mo or W can also open a gap in a crystal that is really a metal.", "r²SCAN+U can choose the wrong magnetic order, or give one to a crystal that really has none."], "caution": "Some of these results are doubtful; see the notes after them.", "structure": {"cell": {"a": 7.98}, "sites": [["V", "4a", 0, 0, 0], ["Mo", "4b", 0.5, 0.5, 0.5], ["F", "24e", 0.2424, 0, 0]], "relaxed_in": "r²SCAN+U (U = 1 eV on V and 2.7 eV on Mo)", "starting_structure": "a calculated one, made by putting other elements into a structure from the Materials Project or the Crystallography Open Database and relaxing it with the learned potential PET-OMat"}, "values": {"gap_slope_with_pressure_meV_per_GPa": -14.0, "gap_slope_with_log_volume_eV": 1.51, "least_direct_gap_slope_with_log_volume_eV": 0.73, "log_moment_slope_with_log_volume": 0.15, "hydrostatic_bulk_modulus_GPa": 108}, "ground_state": {"method": "r²SCAN+U", "program": "dft", "energy_above_hull_meV_per_atom": 27, "band_gap_eV": 1.65, "magnetic_order": "ferrimagnetic"}, "notes_on_the_results": {"notes": ["With 2% less and more volume (steps of 0.02 in ln V), and the shape and atoms relaxed, in the same magnetic order, the pressure changes by +2.25 and −2.06 GPa, which is a bulk modulus of 108 GPa.", "The r²SCAN+U gap changes by −31 meV when squeezed and by +29 meV when stretched, so dE/d ln V is 1.51 eV and dE/dP is −14.0 meV per GPa.", "The least direct gap changes by −15 meV when squeezed and by +14 meV when stretched, so its dE/d ln V is 0.73 eV and its dE/dP is −6.8 meV per GPa.", "The integral of the spin density's size, which is 0.61 μB per atom, changes by −0.31% when squeezed and by +0.30% when stretched, so d ln m/d ln V is 0.15. The net moment doesn't change.", "A small strain leads to a lower energy, so the structure may be unstable, and these results are for it with its symmetry kept.", "A slope of under 1 eV in the volume is within the method's error, so even its sign is unsure.", "The remaining notes are on the crystal's structure and ground state.", "The crystal lies 27 meV per atom above another structure of this formula, one built by analogy with a form of CrMoF₆, in space group R-3."]}, "run_times": {"this_property": ["r²SCAN+U relaxation in a fixed cell, 5 runs (8 atoms, 7×7×7 k-mesh, spin-polarised): from 4 s to 10 s (both of those: 1 step) on 16 vCPUs, summing to 37 s.", "r²SCAN+U single point with band energies, 3 runs (8 atoms, 7×7×7 k-mesh, spin-polarised): from 11 s (bands at 37 k-points) to 14 s (bands at 44 k-points) on 4 vCPUs (Intel Xeon), summing to 37 s.", "Together these used 12 vCPU-minutes."]}}